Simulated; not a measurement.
{"formula": "MoBe2", "space_group": "P6_3/mmc", "property": "optical response and colour of a metal", "method": {"name": "r²SCAN", "program": "dft", "known_error": "In our tests on 21 metals, its reflectance near 633 nm missed the measured one by 4 percentage points in the median, but by 19 to 28 in copper, TiN and AuAl₂, and in an earlier test by 38 in VN."}, "notes": ["The spectrum is that of independent particles, without local fields or spin–orbit coupling. The free electrons' damping isn't calculated, but taken as 0.1 eV. The transitions between bands are smeared by 0.1 eV, and their lifetimes, which would smooth peaks and dips, are left out.", "A reflectance is a flat surface's at normal incidence, and the colour is that of its mirror reflection in daylight. They and ε are means over polarisations. The film is free-standing and has that mean ε, and the sunlight is AM1.5G. The sphere is far smaller than the wavelength, and a value for a range is a mean over photon energy.", "The lowest plasmon is taken as the first energy at which ε₁ rises through zero with an ε₂ under 2, or under 5 if that zero is sharp. The strongest peak of energy loss can lie far higher. Over 8 eV ε₁ often grazes zero, so the plasmon can be many eV wide, and another zero could have counted. Its energy hasn't been tested against measurement."], "structure": {"cell": {"a": 4.437, "c": 7.291}, "sites": [["Mo", "4f", "1/3", "2/3", 0.0623], ["Be", "2a", 0, 0, 0], ["Be", "6h", 0.8303, 0.6606, 0.25]], "relaxed_in": "r²SCAN", "starting_structure": "a calculated one from the Materials Project"}, "values": {"unscreened_plasma_energy_of_free_electrons_eV": 3.81, "least_unscreened_plasma_energy_over_polarisations_eV": 3.38, "polarisation_of_plasmon_and_onset": "along c", "lowest_plasmon_eV": 8.02, "interband_onset_eV": null, "reflectance_percent": {"450 nm": 59, "550 nm": 58, "633 nm": 62, "650 nm": 62}, "permittivity_at_633_nm": {"ε1": -1.8, "ε2": 31}, "interband_ε2": {"0.5 eV": 50, "0.75 eV": 37, "1 eV": 36, "1.25 eV": 40, "1.5 eV": 40, "2 eV": 30, "3 eV": 20, "5 eV": 7.9}, "plasmonic_quality_−ε1/ε2_at_633_nm": 0.06, "colour_CIELAB": {"L*": 81, "a*": 3, "b*": 0, "C*": 3}, "sunlight_absorbed_by_an_opaque_piece_percent": 39, "daylight_through_a_10_nm_film_percent": 16, "width_of_hyperbolic_range_eV": 0.0, "absorption_of_a_small_sphere_in_water_um2_per_um3": {"400 to 700 nm": 11, "700 to 1350 nm": 3.3}, "mean_interband_ε2_from_800_to_2500_nm": 39}, "ground_state": {"method": "r²SCAN", "program": "dft", "energy_above_hull_meV_per_atom": 0, "magnetic_order": "none"}, "notes_on_the_results": {"notes": ["The free electrons' plasma energy is 3.81 eV (3.4 across c and 4.5 along c). The plasmon is given for light polarised along c, where the crystal conducts best. That polarisation's ε₁ first rises through zero at 0.93 eV, but with an ε₂ of 30 that is too damped to count as a plasmon. The lowest zero that is sharp, or has little loss, is the plasmon at 8.02 eV.", "For light polarised along c, the ε₂ of the transitions between bands is already over 1 at 0.3 eV, the lowest energy that is looked at, so no onset is given. A clear window, in which it stays under 1 just above the plasmon, is looked for only where the plasmon lies under 5 eV.", "At 633 nm, by axis, ε is 0.80 + 33i across c and −7.0 + 28i along c. Depending on the polarisation, it reflects 61% across c and 64% along c, a contrast of 3 points.", "The absorption of a small sphere of it in water has no strong, clear peak between 0.5 and 5 eV, but rises to 64 μm² per μm³ by 5 eV. The sphere's plasmon needs ε₁ near −3.5 and a small ε₂.", "From 1.64 eV to 2.03 eV, ε₁ is negative for one polarisation and positive for another, and that is the widest of several such stretches. But to count as hyperbolic it has to be larger in size than ε₂ in both, and no such range is 0.05 eV wide. Within that stretch it comes nearest at 1.71 eV, where ε is 4.7 + 37i across c and −5.5 + 41i along c."]}, "run_times": {"this_property": ["r²SCAN single point with independent-particle optics (12 atoms, 600 k-points, 62 empty bands): 12 min on 4 vCPUs (AMD EPYC)."]}}